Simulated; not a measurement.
{"formula": "BaCu2Se3", "space_group": "P2_1/m", "property": "optical response and colour of a metal", "method": {"name": "r²SCAN", "program": "dft", "known_error": "In our tests on 21 metals, its reflectance near 633 nm missed the measured one by 4 percentage points in the median, but by 19 to 28 in copper, TiN and AuAl₂, and in an earlier test by 38 in VN."}, "notes": ["The spectrum is that of independent particles, without local fields or spin–orbit coupling. The free electrons' damping isn't calculated, but taken as 0.1 eV. The transitions between bands are smeared by 0.1 eV, and their lifetimes, which would smooth peaks and dips, are left out.", "A reflectance is a flat surface's at normal incidence, and the colour is that of its mirror reflection in daylight. They and ε are means over polarisations. The film is free-standing and has that mean ε, and the sunlight is AM1.5G. The sphere is far smaller than the wavelength, and a value for a range is a mean over photon energy. The dip is the lowest clear local minimum from 390 to 750 nm, and its place is only rough.", "r²SCAN puts the filled d bands of Cu too high, so any transitions from them begin too low, in a true metal by some tenths of an eV.", "The lowest plasmon is taken as the first energy at which ε₁ rises through zero with an ε₂ under 2, or under 5 if that zero is sharp. The strongest peak of energy loss can lie far higher. Over 8 eV ε₁ often grazes zero, so the plasmon can be many eV wide, and another zero could have counted. Its energy hasn't been tested against measurement."], "values": {"unscreened_plasma_energy_of_free_electrons_eV": 3.71, "least_unscreened_plasma_energy_over_polarisations_eV": 0.54, "polarisation_of_plasmon_and_onset": "in the direction in which the crystal conducts best", "lowest_plasmon_eV": 13.32, "interband_onset_eV": null, "reflectance_percent": {"450 nm": 25, "550 nm": 30, "633 nm": 32, "650 nm": 32}, "permittivity_at_633_nm": {"ε1": 2.7, "ε2": 5.0}, "dip_in_reflectance": {"wavelength_nm": 410, "reflectance_percent": 19}, "interband_ε2": {"0.5 eV": 3.8, "0.75 eV": 5.6, "1 eV": 6.2, "1.25 eV": 5.1, "1.5 eV": 4.0, "2 eV": 4.7, "3 eV": 3.0, "5 eV": 6.8}, "colour_CIELAB": {"L*": 61, "a*": 2, "b*": 9, "C*": 9}, "sunlight_absorbed_by_an_opaque_piece_percent": 62, "daylight_through_a_10_nm_film_percent": 64, "width_of_hyperbolic_range_eV": 0.7, "absorption_of_a_small_sphere_in_water_um2_per_um3": {"400 to 700 nm": 19, "700 to 1350 nm": 11}, "mean_interband_ε2_from_800_to_2500_nm": 5.1}, "structure": {"cell": {"a": 4.634, "b": 4.766, "c": 13.016, "beta": 96.57}, "sites": [["Ba", "2e", 0.151, 0.25, 0.2901], ["Cu", "2e", 0.1769, 0.25, 0.9154], ["Cu", "2e", 0.269, 0.25, 0.568], ["Se", "2e", 0.3826, 0.25, 0.7579], ["Se", "2e", 0.7482, 0.25, 0.4992], ["Se", "2e", 0.8643, 0.25, 0.0449]], "relaxed_in": "r²SCAN", "starting_structure": "a calculated one from the Alexandria database"}, "ground_state": {"method": "r²SCAN", "program": "dft", "energy_above_hull_meV_per_atom": 50, "magnetic_order": "none"}, "notes_on_the_results": {"notes": ["The free electrons' plasma energy is 3.71 eV (5.5 along b, 3.3 along a and 0.5 perpendicular to the ab plane). The plasmon is given for light polarised in the direction in which the crystal conducts best. That polarisation's ε₁ first rises through zero at 2.49 eV, but with an ε₂ of 3.2 that is too damped to count as a plasmon. With such a loss a zero counts only if its width is under a fifth of its energy, and this one's width is 0.89 eV. The lowest zero that is sharp, or has little loss, is the plasmon at 13.32 eV.", "Up to 8 eV, the mean ε₂ of the transitions between bands has local peaks of 6.2 at 1.0 eV and 8.1 at 4.2 eV. For light polarised in the direction in which the crystal conducts best, the ε₂ of the transitions between bands is already over 1 at 0.3 eV, the lowest energy that is looked at, so no onset is given. A clear window, in which it stays under 1 just above the plasmon, is looked for only where the plasmon lies under 5 eV.", "At 633 nm, by axis, ε is −3.4 + 5.8i along b, 4.6 + 2.4i at 18° from a and 6.8 + 7.0i at 11° from c. Depending on the polarisation, the reflectance runs from 16 to 50%, a contrast of 34 points.", "Between 0.5 and 5 eV, a small sphere of it in water absorbs with its most prominent peak at 2.28 eV, where its cross-section for each volume is 24 μm² per μm³ and ε is −1.7 + 3.7i for the polarisation that absorbs most. By 5 eV that cross-section has risen further, to 44. The sphere's plasmon needs ε₁ near −3.5 and a small ε₂.", "From 0.3 eV, the lowest energy that is looked at, to 1.00 eV the crystal is hyperbolic: ε₁ is negative for one polarisation and positive for another, and in both larger in size than ε₂. The loss matters least at 0.44 eV, where ε is −141 + 38i along b and 12 + 5.2i perpendicular to the ab plane. Its upper end is set by the positive ε₁, and just beyond it ε is 9.8 + 10i at 3° from c. The next widest such range is from 1.29 to 1.57 eV."]}, "run_times": {"this_property": ["r²SCAN single point with independent-particle optics (12 atoms, 224 k-points, 112-point k-mesh for the optics, 188 bands, k·p interpolation between the k-points): 1.9 min on 16 vCPUs (AMD EPYC)."]}}